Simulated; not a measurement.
{"formula": "TeO2", "space_group": "P4_12_12", "property": "surface energy and band edges", "of": {"face": "(1 0 1)", "termination": "Te, with O at 0.10 Å beneath it as cut"}, "method": {"name": "r²SCAN on a slab, with HSE06 for the band edges that are marked so", "program": "dft", "known_error": "In our tests on ten faces, ionisation energies were on average 0.4 eV off in HSE06 and 0.8 in r²SCAN, and up to 1.1 and 1.7 too low (MgO), and seven faces' affinities 0.3 and 0.4 eV off on average, and up to 0.9 and 1.2; the surface energy is untested."}, "notes": ["The band edges are the crystal's own, and leave out the face's states in the gap.", "The cut breaks 4.5 Te–O (2.13 Å) bonds per nm², for the two new faces together.", "The slab is bare and stoichiometric. A learned potential (PET-OMat) chose its cut and starting positions, from which r²SCAN relaxed it, with its middle held. A reconstruction may have been missed.", "The values leave out spin–orbit coupling.", "The remaining notes are on the crystal's structure and ground state.", "The gap in r²SCAN is typically 20 to 30% too narrow, by our tests."], "structure": {"cell": {"a": 4.845, "c": 7.704}, "sites": [["Te", "4a", 0.0299, 0.0299, 0], ["O", "8b", 0.1389, 0.262, 0.184]], "relaxed_in": "r²SCAN", "starting_structure": "a calculated one from the Materials Project", "slab": {"atoms": 60, "thickness_A": 20.5, "surface_cell": {"a": 4.84, "b": 9.1, "gamma": 90.0}}}, "values": {"surface_energy_J_per_m2": 0.37, "ionisation_energy_eV": 6.5, "electron_affinity_eV": 3.07, "ionisation_energy_hse06_eV": 6.98, "electron_affinity_hse06_eV": 2.82, "gap_at_face_eV": 3.09, "filled_surface_states_above_valence_top_eV": 0.17, "empty_surface_states_below_conduction_bottom_eV": 0.18, "tensile_surface_stress_averaged_over_directions_N_per_m": 0.6, "outer_atoms_move_out_from_slab_middle_A": {"Te": -0.18}}, "ground_state": {"method": "r²SCAN", "program": "dft", "energy_above_hull_meV_per_atom": 0, "magnetic_order": "none"}, "notes_on_the_results": {"notes": ["The remaining notes are on the crystal's structure and ground state.", "The crystal's relaxation began in space group P2_12_12_1 with 12 atoms in the primitive cell, and ended within 0.03 Å of the higher symmetry of space group P4_12_12."]}, "run_times": {"this_property": ["The learned potential PET-OMat, first guess at the structure, which DFT may not use (12 atoms): 9 s on 4 vCPUs (AMD EPYC).", "The learned potential PET-OMat, screening and relaxations of candidate slabs, 3 runs (at most 128 atoms): from 59 s (1 face) to 8.1 min (14 faces) on 16 vCPUs (Intel Xeon), summing to 10 min.", "r²SCAN relaxation in a fixed cell, 6 runs (cell with vacuum): from 71 s (24 atoms, 16 k-points, 8 steps) to 8.6 min (60 atoms, 12 k-points, 7 steps) on 16 vCPUs, summing to 21 min.", "r²SCAN single point, 5 runs (cell with vacuum): from 18 s (36 atoms, 15 k-points) to 59 s (60 atoms, 15 k-points) on 16 vCPUs (AMD EPYC), summing to 2.9 min.", "r²SCAN single point, 7 runs: from 8 s (12 atoms, 75 k-points) to 42 s (24 atoms, 25 k-points, cell with vacuum) on 4 vCPUs (AMD EPYC), summing to 2.8 min.", "r²SCAN single point with band energies, 3 runs (cell with vacuum): from 75 s (36 atoms, 25 k-points, bands at 28 k-points) to 3.0 min (60 atoms, 15 k-points, bands at 18 k-points) on 16 vCPUs (AMD EPYC), summing to 7.0 min.", "r²SCAN single point with band energies, 2 runs (12 atoms, bands at 1 k-point): 7 s (32 k-points) and 9 s (54 k-points) on 4 vCPUs (AMD EPYC).", "HSE06 single point with band energies (12 atoms, 32 k-points, bands at 3 k-points): 21 s on 16 vCPUs (AMD EPYC).", "HSE06 single point, 3 runs (cell with vacuum): from 83 s (24 atoms, 9 k-points) to 5.5 min (36 atoms, 6 k-points) on 16 vCPUs, summing to 11 min.", "Together these used 14 vCPU-hours.", "These runs were for 3 cuts of its faces together."]}}